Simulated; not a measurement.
{"formula": "Ba2B10O17", "space_group": "P-1", "property": "relaxed structure and ground state", "method": {"name": "r²SCAN+D4", "program": "dft", "in_general": "The crystal is relaxed with density functional theory in a plane-wave PAW code, using r²SCAN+D4, with spin. That is r²SCAN, a meta-GGA functional, with the D4 correction for dispersion forces. DFT starts from a learned potential's guess (PET-MAD or PET-OMat) where that lies near the starting structure, and from the starting structure too where the guess goes far. A few collinear magnetic orders are tried wherever a moment survives, and the relaxation keeps the starting symmetry unless such an order lowers it. All this is at 0 K, for perfectly ordered crystals, without zero-point energy, spin–orbit coupling or a Hubbard U. D4 adds an attraction between pairs of atoms, whose strength goes by their elements, their numbers of neighbours and their estimated charges, and a term for triples. For many elements the pairs' strength can change abruptly with the number of neighbours, which put steps of up to 40 meV per atom in the energies of their measured crystals as we scaled the cells. Such steps turned up with Be, Na, Mg, K, Ca, Cr, Mn, Fe, Co, Ni, Rb, Sr, Tc, Ru, Pd, In, Sn, Cs, Ba, Eu, Re, Os, Tl and Pb, though seldom with some of them. Smaller ones, of up to about 7 meV per atom, also turned up with some of the other elements, most often Mo and W."}, "notes": ["The dispersion term of r²SCAN+D4 can change abruptly with an atom's number of neighbours. As we scaled measured crystals' cells, this put steps of up to 10 meV per atom in the energies of some with Ba. We didn't check this crystal or its elements' references for such a step. One could make its cell and energy wrong."], "values": {"volume_Å3_per_atom": 10.57, "density_g_per_cm3": 3.55, "formation_energy_eV_per_atom": -2.79, "band_gap_eV": 6.58, "least_direct_gap_eV": 6.64, "magnetic_order": "none"}, "structure": {"cell": {"a": 6.706, "b": 9.826, "c": 9.972, "alpha": 77.04, "beta": 83.38, "gamma": 73.56}, "sites": [["Ba", "2i", 0.2265, 0.4762, 0.2], ["Ba", "2i", 0.253, 0.0197, 0.2777], ["B", "2i", 0.0187, 0.7689, 0.4723], ["B", "2i", 0.1434, 0.2532, 0.9838], ["B", "2i", 0.2028, 0.7038, 0.8822], ["B", "2i", 0.2367, 0.5054, 0.5269], ["B", "2i", 0.2442, 0.1102, 0.6998], ["B", "2i", 0.2558, 0.9951, 0.9559], ["B", "2i", 0.2783, 0.8039, 0.6296], ["B", "2i", 0.302, 0.3884, 0.7797], ["B", "2i", 0.3531, 0.244, 0.4749], ["B", "2i", 0.4845, 0.7331, 0.0183], ["O", "2i", 0.0483, 0.1334, 0.6621], ["O", "2i", 0.0459, 0.6541, 0.9586], ["O", "2i", 0.1201, 0.1048, 0.0101], ["O", "2i", 0.1216, 0.6243, 0.444], ["O", "2i", 0.1551, 0.3169, 0.8359], ["O", "2i", 0.1587, 0.7847, 0.7525], ["O", "2i", 0.1602, 0.2305, 0.4297], ["O", "2i", 0.1765, 0.8295, 0.5125], ["O", "2i", 0.2464, 0.4985, 0.6658], ["O", "2i", 0.3203, 0.2537, 0.0529], ["O", "2i", 0.3198, 0.014, 0.8189], ["O", "2i", 0.341, 0.87, 0.0446], ["O", "2i", 0.3475, 0.3962, 0.4635], ["O", "2i", 0.393, 0.1625, 0.6155], ["O", "2i", 0.3935, 0.6626, 0.9344], ["O", "2i", 0.4802, 0.8075, 0.6277], ["O", "2i", 0.4806, 0.3657, 0.8425]], "relaxed_in": "r²SCAN+D4", "starting_structure": "a measured one from the Crystallography Open Database", "before_relaxation": {"space_group": "P-1", "cell": {"a": 6.713, "b": 9.87, "c": 10, "alpha": 76.86, "beta": 83.2, "gamma": 73.33}, "sites": [["Ba", "2i", 0.2269, 0.4766, 0.2026], ["Ba", "2i", 0.2517, 0.0198, 0.2783], ["B", "2i", 0.0182, 0.7677, 0.4733], ["B", "2i", 0.1418, 0.2532, 0.9828], ["B", "2i", 0.2059, 0.7041, 0.8825], ["B", "2i", 0.2378, 0.5043, 0.5288], ["B", "2i", 0.2439, 0.1106, 0.6989], ["B", "2i", 0.2587, 0.995, 0.9553], ["B", "2i", 0.2772, 0.8027, 0.6299], ["B", "2i", 0.3035, 0.3872, 0.7813], ["B", "2i", 0.3543, 0.2433, 0.4757], ["B", "2i", 0.487, 0.7331, 0.0173], ["O", "2i", 0.0475, 0.135, 0.6623], ["O", "2i", 0.0517, 0.6559, 0.9628], ["O", "2i", 0.123, 0.1037, 0.0101], ["O", "2i", 0.1233, 0.6236, 0.4456], ["O", "2i", 0.1565, 0.3162, 0.8349], ["O", "2i", 0.157, 0.7825, 0.7529], ["O", "2i", 0.1627, 0.2303, 0.429], ["O", "2i", 0.1735, 0.8308, 0.5133], ["O", "2i", 0.248, 0.4976, 0.6664], ["O", "2i", 0.3154, 0.2558, 0.0539], ["O", "2i", 0.3202, 0.0135, 0.8183], ["O", "2i", 0.3457, 0.8702, 0.0435], ["O", "2i", 0.3471, 0.3961, 0.4653], ["O", "2i", 0.3942, 0.1611, 0.6153], ["O", "2i", 0.3974, 0.6653, 0.9311], ["O", "2i", 0.4782, 0.8061, 0.6269], ["O", "2i", 0.4793, 0.3664, 0.8446]]}}, "measured": ["Measured at an unlisted temperature: a = 6.713 Å, b = 9.870 Å, c = 10.000 Å, α = 76.86°, β = 83.20° and γ = 73.33° (Liu et al., Dalton Transactions, 2014; COD 7031260). The relaxed volume is 0.6% smaller. In the measured cell, the relaxed fractional coordinates put every atom within 0.07 Å of its measured place."], "notes_on_the_results": {"notes": ["Relaxed Ba₂B₁₀O₁₇: space group P-1, 58 atoms in the primitive cell, 10.57 Å³ per atom, 3.55 g/cm³", "Neighbours: Ba1 has 12 O at 2.72 to 3.26 Å. Ba2 has 10 O at 2.70 to 3.13 Å [1 more O at 3.53 Å]. B1, B2, B9 and B10 have 4 O at 1.44 to 1.50 Å. B3, B4, B5, B6, B7 and B8 have 3 O at 1.35 to 1.39 Å. O1, O3, O4, O5, O6, O8, O11, O12, O13, O14 and O17 have 2 B at 1.35 to 1.50 Å (120 to 136° apart) and 1 Ba at 2.70 to 3.02 Å. O2 has 2 B at 1.37 and 1.48 Å (125° apart) and 2 Ba at 2.81 and 3.22 Å. O7, O10 and O15 have 2 B at 1.36 to 1.47 Å (119 to 130° apart) and 2 Ba at 2.73 to 3.15 Å. O9 has 2 B at 1.38 Å (135° apart) and 1 Ba at 3.26 Å. O16 has 2 B at 1.36 and 1.48 Å (125° apart) and 2 Ba at 3.13 and 3.18 Å. The shortest Ba–B distance is 3.17 Å.", "Formation energy: −2.790 eV per atom, from bcc Ba (space group Im-3m), α-rhombohedral B (space group R-3m) and O₂ molecules.", "Magnetism: no moments survive from a start with parallel spins.", "Band gap (r²SCAN+D4): 6.58 eV, indirect, from the zone-boundary point k = (0.5, 0, 0) to the zone-boundary point k = (0, 0, 0.5). The least direct gap is 6.64 eV, at the zone-boundary point k = (0.5, 0, 0). Here k is in the reciprocal axes of the conventional cell."]}, "run_times": {"this_calculation": ["The learned potential PET-MAD, first guess at the structure, which DFT may not use (58 atoms): 33 s on 4 vCPUs (AMD EPYC).", "r²SCAN+D4 single point, 2 runs (58 atoms): 15 s (18 k-points, spin-polarised) and 22 s (72 k-points) on 16 vCPUs (AMD EPYC).", "r²SCAN+D4 relaxation (58 atoms, 18 k-points, 7 steps): 33 s on 16 vCPUs (Intel Xeon).", "r²SCAN+D4 single point with band energies, 3 runs (58 atoms, 18 k-points): from 12 s (bands at 15 k-points) to 45 s (bands at 78 k-points) on 16 vCPUs, summing to 74 s.", "Together these used 41 vCPU-minutes."]}}